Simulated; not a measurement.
{"formula": "SrMoO4", "space_group": "I4_1/a", "property": "sound speeds, the Debye temperature, and rough estimates of the thermal conductivity", "method": {"name": "Christoffel's equation for sound, starting from the crystal as relaxed in revTPSS", "program": "VASP 6.6.1", "run_in": "revTPSS", "by_quantity": ["Debye temperature, longitudinal speed of sound, transverse speed of sound: revTPSS, from the elastic constants"], "in_general": "The elastic constants, from strained cells in the ground state's own method, give the speeds and the Debye temperature. Cahill's model gives the conductivity of a glass, and Slack's formula a rough one for the crystal, with no scattering calculated and the anharmonicity guessed from Poisson's ratio. In our test on 51 measured crystals, with r²SCAN's elastic constants, Slack's was typically off by a factor of 2.6, either way. The ground state's own program gives the stresses. Our own scripts fit the elastic constants to them, and apply the published formulas."}, "values": {"longitudinal_sound_speed_of_a_polycrystal_in_km/s": 4.88, "shear_sound_speed_of_a_polycrystal_in_km/s": 2.65, "Debye_mean_of_the_sound_speeds_in_km/s": 2.94, "highest_sound_speed_in_any_direction_in_km/s": 5.39, "lowest_sound_speed_in_any_direction_in_km/s": 2.13, "acoustic_impedance_of_a_polycrystal_in_MRayl": 22.7, "Debye_temperature_from_the_elastic_constants_in_K": 357, "least_lattice_thermal_conductivity_at_300_K_by_Cahill's_model_in_W/(m_K)": 0.86, "lattice_thermal_conductivity_at_300_K_by_Slack's_formula_in_W/(m_K)": 3.1}, "structure": {"origin_choice": 2, "cell": {"a": 5.426, "c": 12.002}, "sites": [["Sr", "4a", 0, 0.25, 0.125], ["Mo", "4b", 0, 0.25, 0.625], ["O", "16f", 0.1386, 0.0134, 0.7069]], "relaxed_in": "revTPSS", "starting_structure": "a measured one from the Crystallography Open Database"}, "notes_on_the_results": {"notes": ["Sound, from the elastic constants by VASP's revTPSS: in a polycrystal 4.88 km/s lengthwise and 2.65 in shear, from a bulk modulus of 67.2 GPa, a shear modulus of 32.7 GPa and a density of 4.65 g/cm³. Its acoustic impedance is 22.7 MRayl.", "The three waves' speeds in km/s are 5.00, 2.92 and 2.65 along a; 4.62, 2.65 and 2.65 along c. Over all directions they range from 2.13 to 5.39.", "Debye temperature: 357 K, from a mean speed of 2.94 km/s, which is over the single crystal's directions and weights the slowest waves most.", "Cahill's model gives 0.86 W/(m K) at 300 K for the conductivity that its lattice would have as a glass, which is roughly the least that it could have.", "Slack's formula gives 3.1 W/(m K) at 300 K, for 12 atoms in the primitive cell and a Grüneisen parameter of 1.72, which is only guessed from Poisson's ratio, 0.29. No scattering of phonons was calculated."]}, "run_times": {"this_calculation": ["The learned potential PET-OMat, finite-difference Hessian to precondition DFT's relaxation, 5 runs (12 atoms): 13 to 15 s each on 4 vCPUs (AMD EPYC), summing to 69 s.", "VASP, revTPSS relaxation in a fixed cell for the elastic constants, 5 runs (12 atoms, 128 k-points): from 88 s (1 step) to 7.0 min (4 steps) on 16 vCPUs, summing to 21 min.", "Together these used 5.8 vCPU-hours."]}}